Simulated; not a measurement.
{"formula": "Ca3C3Se", "space_group": "P-6m2", "property": "phonon spectrum", "method": {"name": "harmonic phonons by finite displacements in r²SCAN", "program": "The DFT code for the forces and phonopy 4.13 for the interpolation, with our own scripts for the force constants and sums", "known_error": "In our tests of r²SCAN on insulators without moments, the highest optical frequency at Γ, without any longitudinal shift, was typically 1.3% from the measured one (91 crystals) and the entropy at 298 K 1.2% (62), with nine in ten within about 6 and 4%, but one soft polar mode was 30% too low."}, "notes": ["The force constants are from frozen waves at 8 distinct wavevectors, on a superlattice that is at least 16 Å across.", "The LO–TO splitting is from Born charges and ε∞ found by perturbation theory with r²SCAN.", "The optical frequencies at Γ are without the shift of the longitudinal modes.", "The sums over the modes are given whether or not the crystal survives to each temperature, and leave out anharmonicity and thermal expansion.", "An instability between the calculated wavevectors could be missed, as could a weak one to a uniform strain.", "The Debye temperature is that of a Debye spectrum with the same mean frequency, and can lie far from the usual one, which rests on the sound waves.", "The dispersion's lines are in the reciprocal axes of the conventional cell, and run from Γ up to the wave that doubles the primitive cell. A point with * is interpolated, which is least sure for the lowest branches, and can make a real mode imaginary. At ζ = 0 the longitudinal modes have their shift for that direction.", "The remaining notes are on the crystal's structure and ground state.", "The gap in r²SCAN is typically 20 to 30% too narrow, by our tests."], "values": {"has_imaginary_modes": false, "highest_frequency_cm-1": 1778, "optical_frequencies_at_gamma_cm-1": [89, 107, 107, 114, 114, 161, 161, 175, 175, 193, 213, 271, 342, 342, 736, 736, 1145, 1733], "highest_longitudinal_frequency_at_gamma_cm-1": 1778, "frequencies_at_zone_boundary_cm-1": {"A": [48, 48, 69, 69, 95, 107, 138, 138, 154, 154, 163, 175, 175, 267, 316, 342, 342, 736, 736, 1145, 1778], "M": [75, 83, 118, 120, 129, 142, 157, 166, 175, 187, 198, 200, 219, 296, 311, 330, 374, 723, 741, 1140, 1657], "L": [88, 89, 103, 117, 134, 148, 157, 162, 173, 192, 193, 198, 217, 310, 310, 330, 367, 723, 741, 1140, 1656]}, "dispersion_cm-1": {"(ζ, 0, 0)": {"ζ = 0": [0, 0, 0, 89, 107, 109, 114, 114, 161, 175, 175, 193, 207, 213, 271, 342, 427, 736, 737, 1145, 1733], "ζ = 1/8*": [31, 37, 71, 78, 110, 116, 131, 133, 162, 179, 181, 199, 209, 215, 259, 340, 426, 735, 737, 1144, 1722], "ζ = 1/4": [60, 69, 75, 114, 115, 122, 155, 164, 178, 187, 188, 196, 211, 242, 246, 335, 419, 730, 738, 1142, 1696], "ζ = 3/8*": [73, 78, 104, 119, 127, 136, 161, 165, 181, 184, 196, 200, 218, 275, 281, 331, 397, 725, 740, 1140, 1669], "ζ = 1/2": [75, 83, 118, 120, 129, 142, 157, 166, 175, 187, 198, 200, 219, 296, 311, 330, 374, 723, 741, 1140, 1657]}, "(ζ, ζ, 0)": {"ζ = 0": [0, 0, 0, 89, 107, 109, 114, 114, 161, 175, 175, 193, 207, 213, 271, 342, 427, 736, 737, 1145, 1733], "ζ = 1/6*": [68, 83, 84, 114, 127, 132, 155, 165, 174, 190, 201, 204, 211, 238, 253, 337, 412, 727, 740, 1141, 1686], "ζ = 1/4": [65, 112, 115, 131, 144, 144, 163, 172, 175, 177, 203, 220, 227, 278, 279, 338, 380, 720, 744, 1140, 1656], "ζ = 1/3*": [63, 122, 132, 133, 152, 153, 158, 170, 174, 186, 190, 226, 245, 277, 307, 345, 352, 716, 746, 1140, 1645], "ζ = 1/2": [75, 83, 118, 120, 129, 142, 157, 166, 175, 187, 198, 200, 219, 296, 311, 330, 374, 723, 741, 1140, 1657]}, "(0, 0, ζ)": {"ζ = 0": [0, 0, 0, 107, 107, 111, 114, 114, 161, 161, 175, 175, 195, 271, 306, 342, 342, 736, 736, 1145, 1778], "ζ = 1/8*": [14, 14, 30, 99, 99, 111, 121, 121, 160, 160, 175, 175, 191, 270, 308, 342, 342, 736, 736, 1145, 1778], "ζ = 1/4*": [28, 28, 59, 87, 87, 111, 129, 129, 158, 158, 175, 175, 181, 269, 311, 342, 342, 736, 736, 1145, 1778], "ζ = 3/8*": [41, 41, 76, 76, 83, 110, 136, 136, 156, 156, 169, 175, 175, 267, 314, 342, 342, 736, 736, 1145, 1778], "ζ = 1/2": [48, 48, 69, 69, 95, 107, 138, 138, 154, 154, 163, 175, 175, 267, 316, 342, 342, 736, 736, 1145, 1778]}}, "density_of_states": {"bin_width_cm-1": 100, "percent_of_modes": [11, 42, 16, 9, 2, 0, 0, 10, 0, 0, 0, 5, 0, 0, 0, 0, 4, 1]}, "mean_frequency_cm-1": 356, "mean_frequency_by_element_cm-1": {"Ca": 181, "C": 607, "Se": 129}, "debye_temperature_of_the_mean_frequency_K": 683, "widest_gap_cm-1": 499, "branch_groups": [{"branches": 15, "range_cm-1": [0, 316], "kinetic_energy_percent": {"Ca": 56, "C": 24, "Se": 20}}, {"branches": 2, "range_cm-1": [330, 427], "kinetic_energy_percent": {"C": 72, "Ca": 27}}, {"branches": 2, "range_cm-1": [716, 746], "kinetic_energy_percent": {"C": 95}}, {"branches": 1, "range_cm-1": [1139, 1145], "kinetic_energy_percent": {"C": 100}}, {"branches": 1, "range_cm-1": [1644, 1778], "kinetic_energy_percent": {"C": 100}}], "zero_point_energy_meV_per_atom": 66.3, "vibrational_free_energy_meV_per_atom": {"50 K": 66, "100 K": 63, "200 K": 50, "298 K": 27, "600 K": -78, "1000 K": -272}, "vibrational_entropy_J_per_K_mol_atoms": {"50 K": 2.1, "100 K": 7.8, "200 K": 18.1, "298 K": 25.5, "600 K": 40.4, "1000 K": 52.3}, "isochoric_heat_capacity_J_per_K_mol_atoms": {"50 K": 4.9, "100 K": 11.8, "200 K": 17.5, "298 K": 19.7, "600 K": 22.7, "1000 K": 23.9}, "isochoric_specific_heat_at_298_K_J_per_g_K": 0.588, "mean_on_site_force_constant_N_per_m": {"Ca": 99, "C": 432, "Se": 85}, "rms_displacement_along_one_axis_at_298_K_Å": {"Ca": 0.107, "C": 0.107, "Se": 0.093}, "rms_displacement_along_one_axis_at_0_K_Å": {"Ca": 0.054, "C": 0.067, "Se": 0.043}, "rms_displacement_by_axis_at_298_K_Å": {"Ca": {"c": 0.115, "perpendicular to c": 0.103}, "C": {"c": 0.101, "perpendicular to c": 0.11}, "Se": {"c": 0.093, "perpendicular to c": 0.093}}}, "structure": {"cell": {"a": 4.076, "c": 9.236}, "sites": [["Ca", "1a", 0, 0, 0], ["Ca", "2h", "1/3", "2/3", 0.3053], ["C", "1e", "2/3", "1/3", 0], ["C", "2i", "2/3", "1/3", 0.1439], ["Se", "1b", 0, 0, 0.5]], "relaxed_in": "r²SCAN", "starting_structure": "a calculated one from the Open Quantum Materials Database"}, "ground_state": {"method": "r²SCAN", "program": "dft", "energy_above_hull_meV_per_atom": 95, "magnetic_order": "none"}, "notes_on_the_results": {"notes": ["The zone's boundary is listed only where a wave doubles the cell. The softest mode there has 54% of its kinetic energy on Se and 40% on Ca, and moves the atoms mostly perpendicular to c. Se moves furthest."]}, "run_times": {"this_property": ["r²SCAN single point, 13 runs (7 atoms, 256 k-points): 9 to 25 s each on 4 vCPUs (AMD EPYC), summing to 4.1 min.", "r²SCAN single point, 44 runs: from 12 s (14 atoms, 128 k-points) to 35 s (28 atoms, 64 k-points) on 16 vCPUs (AMD EPYC), summing to 17 min.", "r²SCAN DFPT permittivity and Born charges with their ground state (7 atoms, 147 k-points, further k-points of its own for the field's response): 26 s on 4 vCPUs (AMD EPYC).", "phonopy, phonon spectrum and thermal properties from given force constants (7 atoms): 2 s on 4 vCPUs (Intel Xeon).", "phonopy, phonon density of states from given force constants (7 atoms): 2 s on 4 vCPUs (Intel Xeon).", "phonopy, phonon dispersion from given force constants (7 atoms): 1 s on 4 vCPUs (Intel Xeon).", "Together these used 4.8 vCPU-hours."]}}